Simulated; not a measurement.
{"formula": "LiAgTcCl6", "space_group": "P-31c", "property": "electric field gradients and quadrupole couplings", "method": {"name": "r²SCAN", "program": "dft", "known_error": "In our tests on 74 crystals, none a known magnet or with a U, 83 quadrupole couplings lay typically 10% from the measured ones, but small ones can be far off, and in four salts with nearly degenerate d orbitals Fe's Mössbauer splittings were mostly 1.6 to 3 times too large."}, "notes": ["The gradients are for atoms at rest. Vzz is the tensor's principal value of largest size. A coupling is the size of eQVzz/h, for the isotope's tabulated quadrupole moment Q (Stone, IAEA, INDC(NDS)-0833, 2021).", "The gradients are those of the magnetic state, whose order, uneven filling of the orbitals or slight distortion can give a site a gradient or an asymmetry that the structure's symmetry forbids. Where it makes a site's atoms differ, the largest is given. An NQR line leaves out the hyperfine field of that order, which would split it.", "The remaining notes are on the crystal's structure and ground state.", "r²SCAN can choose the wrong magnetic order, or give one to a crystal that really has none."], "caution": "The crystal's structure or ground state is in some doubt; see the notes after the results.", "values": {"sites": {"Li": {"Vzz_1e21_V_per_m2": 0.0}, "Ag": {"Vzz_1e21_V_per_m2": -1.23, "asymmetry": 0.05}, "Tc": {"Vzz_1e21_V_per_m2": 0.089, "asymmetry": 0.74, "isotope": "99Tc", "quadrupole_coupling_size_MHz": 0.279, "highest_NQR_line_MHz": 0.044}, "Cl": {"Vzz_1e21_V_per_m2": 15.4, "asymmetry": 0.41, "Vzz_axis": "towards a neighbouring Tc", "isotope": "35Cl", "quadrupole_coupling_size_MHz": 30.4, "highest_NQR_line_MHz": 15.6}}}, "structure": {"cell": {"a": 6.296, "c": 11.722}, "sites": [["Li", "2c", "1/3", "2/3", 0.25], ["Ag", "2b", 0, 0, 0], ["Tc", "2d", "2/3", "1/3", 0.25], ["Cl", "12i", 0.0196, 0.3655, 0.6336]], "relaxed_in": "r²SCAN", "starting_structure": "a calculated one from the Alexandria database"}, "ground_state": {"method": "r²SCAN", "program": "dft", "energy_above_hull_meV_per_atom": 2, "magnetic_order": "antiferromagnetic"}, "notes_on_the_results": {"notes": ["By Löwdin's projections, Cl's p orbital along the axis of Vzz holds 1.65 electrons, and the two across it 1.91 each on average. These counts move charge from anions to cations, so they compare only between sites with like neighbours, and to about 0.03 electron. In our tests such counts followed large changes of a gradient, but not always those of about 10%.", "At Li, Vzz is under 0.005 in size, and is counted as zero.", "The remaining notes are on the crystal's structure and ground state.", "Without a U, the gap in r²SCAN of a compound with moments on an open d shell can be several times too narrow."]}, "run_times": {"this_property": ["r²SCAN single point with electric field gradients (36 atoms, 72 k-points, spin-polarised): 53 s on 16 vCPUs (Intel Xeon).", "r²SCAN single point (36 atoms, 72 k-points, spin-polarised): 68 s on 16 vCPUs (Intel Xeon).", "Together these used 32 vCPU-minutes."]}}